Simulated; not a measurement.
{"material": "amorphous Ge₂Sc₂O₇ on Si", "family": "amorphous insulators on silicon, germanium and other cubic channels", "design": {"channel": "Si", "host": "Sc", "guest": "Ge", "share": 0.5, "nitrogen": 0}, "what": "one periodic stack of amorphous Ge₂Sc₂O₇ and Si(001), with two interfaces", "formula": "Sc22Ge22O93Si88", "method": "A stack is periodic, with two abrupt interfaces on Si(001), and has no native oxide, interlayer, hydrogen or fixed charge. The insulator has just enough extra anions to take the electrons of the faces' cut bonds. The insulator was melted and quenched between the faces by the learned potential PET-MAD, with every mass set to 25 u, under restraints that keep the channel whole, its back bonds free of anions, the anions apart and the film unpolarised. Then r²SCAN relaxed it for up to about eight steps at one k-point, with the channel's inner planes held, and lined up the two sides by the potentials at their atoms. The insulator's edges are medians over 6 cells of the glass alone, which PET-MAD quenched and r²SCAN relaxed. They are from PBE0 with 1/ε∞ of exact exchange, in one snapshot of PET-MAD's zero-point and 300 K vibrations. The channel's edges are HSE06's at r²SCAN's lattice, with the valence edge raised as spin–orbit coupling raises r²SCAN's. The code is our DFT code, but for the channel's lattice and spin–orbit shift and the glass's ε∞, which are VASP's.", "check_against_measurements": {"summary": "This method failed its check, against internal photoemission from one group on 12 channels and photoemission from seven groups on silicon. Between channels, a change in the insulator's conduction edge over the channel's valence edge was 0.68 eV off (root mean square), where 0.5 was allowed and predicting no change gives 0.70. A change of insulator was 0.69 eV off for electrons, against 0.64, and 0.87 for holes, against 0.92. Without silica, both were about twice as far off as predicting no change. Against internal photoemission, the conduction edges of insulators other than silica lay 0.5 eV too low on silicon, on average, and 0.5 eV too high on germanium. Barriers for holes were 0.7 eV too high on average, and Al₂O₃'s and HfO₂'s on silicon 0.9 to 2.3 eV too high. Nine of the alloy channels weren't compared, SiGe among them. The channel's gap, which the barrier for electrons subtracts, is unchecked, as are the density, the permittivity and the bonds.", "properties": {}}, "caveats": ["The potential feels no long-range field, and it sets where the ions near the interface end up, and so the interface's dipole. Melting eight pairs again in r²SCAN moved their mean barriers by up to 0.7 eV, and the standard errors leave that out.", "A stack has a gap if r²SCAN gives it over 0.3 eV at its one k-point. The others are averaged in, and the mean is unsound if they are the majority.", "By our own rule, a cell is partly crystallised if its cations' strongest Bragg peak is over half a perfect crystal's. Glassy ones have 0.15 to 0.4 of it, and some lie between.", "The hybrid's gaps of these glasses can miss those of real films by about 2 eV either way. Silica's is 9.9 eV against a measured 8.9 (Afanas'ev and Stesmans, 2000)."], "against_photoemission": "This very pair wasn't compared. In the check's LaScO₃ on Si, the insulator's conduction edge over the channel's valence edge is 0.18 eV below one group's measured value, and the barrier for holes is within 0.1 eV of what follows from that group's gap of the insulator. In the check's Sc₂O₃ on Si, the insulator's conduction edge over the channel's valence edge is 0.33 eV below one group's measured value, and the barrier for holes is 0.51 eV above what follows from that group's gap of the insulator. This design may miss by another amount.", "this_stack": {"electron_barrier_ev": 0.41, "hole_barrier_ev": 4.465, "r2scan_gap_at_one_k_point_ev": 0.417}, "mean_of_all_stacks": {"electron_barrier_ev": 1.202, "hole_barrier_ev": 3.672, "percent_with_a_gap": 60.0}, "partly_crystallised": false, "strongest_bragg_peak_of_the_cations": 0.257, "mean_atom_of_the_channel_faces": {"bonds_to_insulator_anions": 2.125, "bonds_to_insulator_cations": 0.0, "bonds_along_the_face": 0.0, "share_with_under_four_bonds": 0.0}, "largest_force_left_ev_angstrom": 0.035, "quench_ps": 14.7, "structure_from_learned_potential": {"lattice_angstrom": [[10.88, 0.0, 0.0], [0.0, 10.88, 0.0], [0.0, 0.0, 31.816]], "sites_fractional": [["Si", 0.0271, 0.0109, 0.4293], ["Si", 0.2323, 0.2209, 0.4261], ["Si", 0.9848, 0.4912, 0.4244], ["Si", 0.2788, 0.7674, 0.4268], ["Si", 0.485, 0.9773, 0.4298], ["Si", 0.8005, 0.2725, 0.4503], ["Si", 0.5257, 0.5244, 0.4315], ["Si", 0.7531, 0.7151, 0.4318], ["Si", 0.1278, 0.3727, 0.3858], ["Si", 0.3799, 0.1195, 0.3843], ["Si", 0.1318, 0.8744, 0.3835], ["Si", 0.3848, 0.6238, 0.385], ["Si", 0.6316, 0.3686, 0.39], ["Si", 0.8737, 0.1276, 0.3901], ["Si", 0.6398, 0.8718, 0.391], ["Si", 0.8754, 0.6212, 0.38], ["Si", 0.9979, 0.2485, 0.3436], ["Si", 0.2533, 0.9995, 0.3408], ["Si", 0.0024, 0.7519, 0.3415], ["Si", 0.2527, 0.5001, 0.3434], ["Si", 0.5042, 0.2529, 0.3441], ["Si", 0.7527, 0.0025, 0.3451], ["Si", 0.508, 0.7546, 0.3437], ["Si", 0.7437, 0.4938, 0.3421], ["Si", 0.125, 0.125, 0.2992], ["Si", 0.375, 0.375, 0.2992], ["Si", 0.125, 0.625, 0.2992], ["Si", 0.375, 0.875, 0.2992], ["Si", 0.625, 0.125, 0.2992], ["Si", 0.875, 0.375, 0.2992], ["Si", 0.625, 0.625, 0.2992], ["Si", 0.875, 0.875, 0.2992], ["Si", 0.0, 0.0, 0.2565], ["Si", 0.25, 0.25, 0.2565], ["Si", 0.0, 0.5, 0.2565], ["Si", 0.25, 0.75, 0.2565], ["Si", 0.5, 0.0, 0.2565], ["Si", 0.75, 0.25, 0.2565], ["Si", 0.5, 0.5, 0.2565], ["Si", 0.75, 0.75, 0.2565], ["Si", 0.125, 0.375, 0.2137], ["Si", 0.375, 0.125, 0.2137], ["Si", 0.125, 0.875, 0.2137], ["Si", 0.375, 0.625, 0.2137], ["Si", 0.625, 0.375, 0.2137], ["Si", 0.875, 0.125, 0.2137], ["Si", 0.625, 0.875, 0.2137], ["Si", 0.875, 0.625, 0.2137], ["Si", 0.0, 0.25, 0.171], ["Si", 0.25, 0.0, 0.171], ["Si", 0.0, 0.75, 0.171], ["Si", 0.25, 0.5, 0.171], ["Si", 0.5, 0.25, 0.171], ["Si", 0.75, 0.0, 0.171], ["Si", 0.5, 0.75, 0.171], ["Si", 0.75, 0.5, 0.171], ["Si", 0.125, 0.125, 0.1282], ["Si", 0.375, 0.375, 0.1282], ["Si", 0.125, 0.625, 0.1282], ["Si", 0.375, 0.875, 0.1282], ["Si", 0.625, 0.125, 0.1282], ["Si", 0.875, 0.375, 0.1282], ["Si", 0.625, 0.625, 0.1282], ["Si", 0.875, 0.875, 0.1282], ["Si", 0.9975, 0.0035, 0.0879], ["Si", 0.2534, 0.2465, 0.0865], ["Si", 0.9958, 0.5042, 0.0849], ["Si", 0.2503, 0.7487, 0.0839], ["Si", 0.4956, 0.0084, 0.0847], ["Si", 0.7464, 0.2551, 0.0827], ["Si", 0.5023, 0.5026, 0.0811], ["Si", 0.7446, 0.7545, 0.0855], ["Si", 0.1304, 0.3761, 0.0472], ["Si", 0.3693, 0.1265, 0.0389], ["Si", 0.12, 0.882, 0.0457], ["Si", 0.3786, 0.634, 0.0369], ["Si", 0.6288, 0.3791, 0.0345], ["Si", 0.8808, 0.1281, 0.0439], ["Si", 0.6218, 0.8851, 0.0432], ["Si", 0.8668, 0.6302, 0.0424], ["Si", 0.0336, 0.2303, 0.0041], ["Si", 0.2328, 0.9981, 0.997], ["Si", 0.9785, 0.7774, 0.0034], ["Si", 0.2647, 0.4779, 0.0011], ["Si", 0.4717, 0.2711, 0.9931], ["Si", 0.7757, 0.9846, 0.0022], ["Si", 0.4689, 0.8061, 0.9968], ["Si", 0.7507, 0.5214, 0.9908], ["Sc", 0.3014, 0.9145, 0.5812], ["O", 0.019, 0.5574, 0.8719], ["Ge", 0.5235, 0.2095, 0.8921], ["O", 0.6761, 0.0869, 0.6362], ["Sc", 0.2931, 0.0573, 0.8274], ["O", 0.9419, 0.3782, 0.5622], ["O", 0.8842, 0.1838, 0.4804], ["O", 0.6941, 0.3101, 0.4848], ["O", 0.2773, 0.7482, 0.5547], ["Sc", 0.3592, 0.4137, 0.828], ["O", 0.1273, 0.435, 0.709], ["O", 0.2075, 0.7071, 0.715], ["O", 0.8685, 0.4765, 0.9648], ["O", 0.688, 0.0837, 0.5456], ["O", 0.241, 0.955, 0.6972], ["O", 0.8132, 0.6601, 0.6056], ["O", 0.9035, 0.1021, 0.8017], ["O", 0.4597, 0.5249, 0.5607], ["O", 0.5799, 0.2303, 0.7009], ["O", 0.1891, 0.0446, 0.6141], ["O", 0.4653, 0.502, 0.4783], ["Ge", 0.1261, 0.9913, 0.7364], ["Sc", 0.7912, 0.4679, 0.593], ["Ge", 0.8666, 0.7544, 0.6465], ["O", 0.5139, 0.7064, 0.735], ["Ge", 0.4497, 0.5634, 0.75], ["O", 0.567, 0.9454, 0.7025], ["Sc", 0.7866, 0.7105, 0.5395], ["O", 0.9182, 0.056, 0.8943], ["O", 0.5229, 0.7303, 0.8694], ["O", 0.6846, 0.9229, 0.8839], ["O", 0.7318, 0.0537, 0.9595], ["O", 0.2999, 0.2371, 0.8024], ["O", 0.7028, 0.3035, 0.7931], ["O", 0.1035, 0.3332, 0.8887], ["O", 0.3374, 0.8709, 0.8514], ["O", 0.8732, 0.8767, 0.9873], ["O", 0.529, 0.4907, 0.7924], ["O", 0.4615, 0.0062, 0.5605], ["O", 0.8274, 0.7069, 0.8975], ["O", 0.6956, 0.8387, 0.7747], ["O", 0.4718, 0.2619, 0.542], ["O", 0.3175, 0.5855, 0.8448], ["O", 0.8459, 0.9039, 0.6286], ["O", 0.0238, 0.8879, 0.7112], ["Sc", 0.5267, 0.9149, 0.8492], ["Ge", 0.5569, 0.8698, 0.7512], ["O", 0.8814, 0.3952, 0.4409], ["O", 0.2208, 0.8052, 0.628], ["Ge", 0.0457, 0.4121, 0.8452], ["O", 0.3698, 0.3795, 0.9855], ["O", 0.6367, 0.6232, 0.4414], ["Ge", 0.8864, 0.4531, 0.7213], ["O", 0.6492, 0.488, 0.6347], ["Sc", 0.8305, 0.2108, 0.5379], ["Sc", 0.1415, 0.579, 0.7488], ["Sc", 0.1246, 0.6817, 0.5873], ["O", 0.8298, 0.7331, 0.4755], ["Ge", 0.1524, 0.8112, 0.9271], ["O", 0.9396, 0.782, 0.815], ["O", 0.7698, 0.5832, 0.807], ["Sc", 0.0068, 0.9827, 0.8359], ["O", 0.9235, 0.3167, 0.7485], ["Ge", 0.1, 0.4039, 0.5643], ["O", 0.1755, 0.5275, 0.5408], ["O", 0.7793, 0.7205, 0.6922], ["O", 0.6967, 0.3114, 0.5747], ["O", 0.7197, 0.5406, 0.5413], ["Ge", 0.689, 0.4627, 0.7861], ["Ge", 0.4625, 0.3322, 0.6847], ["Sc", 0.6255, 0.6187, 0.6794], ["Sc", 0.3283, 0.6057, 0.5181], ["O", 0.9931, 0.2736, 0.9568], ["O", 0.6418, 0.8235, 0.5297], ["Ge", 0.9487, 0.7074, 0.8647], ["O", 0.0074, 0.918, 0.4677], ["O", 0.2186, 0.034, 0.5364], ["Sc", 0.829, 0.7176, 0.7679], ["Ge", 0.3584, 0.7192, 0.8703], ["O", 0.1374, 0.1302, 0.986], ["Ge", 0.496, 0.5184, 0.6134], ["O", 0.1324, 0.4295, 0.8002], ["O", 0.2811, 0.7197, 0.9194], ["O", 0.0632, 0.8214, 0.8801], ["O", 0.3279, 0.2726, 0.7051], ["O", 0.3058, 0.258, 0.4682], ["O", 0.6581, 0.599, 0.9624], ["Ge", 0.5886, 0.9699, 0.5266], ["Sc", 0.6547, 0.7275, 0.9164], ["O", 0.0349, 0.5755, 0.4612], ["Sc", 0.0759, 0.1424, 0.9174], ["O", 0.128, 0.149, 0.7254], ["O", 0.4507, 0.0821, 0.8674], ["Ge", 0.561, 0.0845, 0.6752], ["O", 0.1492, 0.9716, 0.7899], ["O", 0.5366, 0.8127, 0.9526], ["O", 0.4309, 0.1133, 0.644], ["O", 0.959, 0.1118, 0.5714], ["O", 0.0244, 0.7174, 0.6498], ["O", 0.18, 0.2655, 0.5557], ["Sc", 0.2439, 0.1329, 0.667], ["Ge", 0.7581, 0.0517, 0.9051], ["Sc", 0.0316, 0.7429, 0.4855], ["O", 0.1719, 0.5045, 0.9632], ["O", 0.9895, 0.7267, 0.5464], ["O", 0.7274, 0.4886, 0.73], ["O", 0.4365, 0.371, 0.6315], ["O", 0.311, 0.4997, 0.7628], ["O", 0.9549, 0.5854, 0.7433], ["Ge", 0.1175, 0.1176, 0.5708], ["O", 0.1124, 0.4899, 0.6147], ["Ge", 0.0732, 0.3972, 0.6589], ["O", 0.1448, 0.0782, 0.8633], ["Sc", 0.2046, 0.2967, 0.7532], ["O", 0.1768, 0.9623, 0.9452], ["Ge", 0.8582, 0.2517, 0.7953], ["Sc", 0.0234, 0.4539, 0.9356], ["Sc", 0.568, 0.1774, 0.5865], ["O", 0.3816, 0.872, 0.4398], ["O", 0.5132, 0.0314, 0.479], ["O", 0.6835, 0.1838, 0.8853], ["O", 0.4829, 0.6545, 0.6417], ["Sc", 0.5863, 0.4097, 0.5229], ["O", 0.4998, 0.4807, 0.7054], ["O", 0.9014, 0.3485, 0.8369], ["O", 0.4703, 0.948, 0.7877], ["Sc", 0.3571, 0.1534, 0.5139], ["O", 0.3471, 0.892, 0.9936], ["O", 0.0523, 0.7307, 0.961], ["O", 0.1305, 0.117, 0.4399], ["Ge", 0.1484, 0.811, 0.678], ["O", 0.2338, 0.7114, 0.4717], ["O", 0.501, 0.21, 0.9472], ["O", 0.1165, 0.2542, 0.6434], ["O", 0.4663, 0.3423, 0.87], ["Ge", 0.8546, 0.063, 0.6416], ["O", 0.9108, 0.4302, 0.6666]]}, "structure_after_r2scan": {"lattice_angstrom": [[10.88, 0.0, 0.0], [0.0, 10.88, 0.0], [0.0, 0.0, 31.816]], "sites_fractional": [["Si", 0.0275, 0.0061, 0.4293], ["Si", 0.2305, 0.218, 0.4263], ["Si", 0.9806, 0.4879, 0.4246], ["Si", 0.2757, 0.7627, 0.427], ["Si", 0.479, 0.9732, 0.4297], ["Si", 0.8137, 0.2613, 0.452], ["Si", 0.5221, 0.5269, 0.431], ["Si", 0.7481, 0.7162, 0.4306], ["Si", 0.1265, 0.3712, 0.3872], ["Si", 0.3778, 0.1179, 0.385], ["Si", 0.1302, 0.8693, 0.3829], ["Si", 0.3815, 0.6221, 0.3836], ["Si", 0.6185, 0.3776, 0.3862], ["Si", 0.871, 0.1264, 0.3907], ["Si", 0.6363, 0.8721, 0.3915], ["Si", 0.8744, 0.6214, 0.3806], ["Si", 0.9973, 0.2482, 0.3444], ["Si", 0.252, 0.9978, 0.3412], ["Si", 0.0003, 0.7498, 0.3411], ["Si", 0.2494, 0.4967, 0.3432], ["Si", 0.5001, 0.2486, 0.3433], ["Si", 0.7505, 0.0015, 0.3453], ["Si", 0.5072, 0.7539, 0.3437], ["Si", 0.7452, 0.4953, 0.3418], ["Si", 0.125, 0.125, 0.2992], ["Si", 0.375, 0.375, 0.2992], ["Si", 0.125, 0.625, 0.2992], ["Si", 0.375, 0.875, 0.2992], ["Si", 0.625, 0.125, 0.2992], ["Si", 0.875, 0.375, 0.2992], ["Si", 0.625, 0.625, 0.2992], ["Si", 0.875, 0.875, 0.2992], ["Si", 0.0, 0.0, 0.2565], ["Si", 0.25, 0.25, 0.2565], ["Si", 0.0, 0.5, 0.2565], ["Si", 0.25, 0.75, 0.2565], ["Si", 0.5, 0.0, 0.2565], ["Si", 0.75, 0.25, 0.2565], ["Si", 0.5, 0.5, 0.2565], ["Si", 0.75, 0.75, 0.2565], ["Si", 0.125, 0.375, 0.2137], ["Si", 0.375, 0.125, 0.2137], ["Si", 0.125, 0.875, 0.2137], ["Si", 0.375, 0.625, 0.2137], ["Si", 0.625, 0.375, 0.2137], ["Si", 0.875, 0.125, 0.2137], ["Si", 0.625, 0.875, 0.2137], ["Si", 0.875, 0.625, 0.2137], ["Si", 0.0, 0.25, 0.171], ["Si", 0.25, 0.0, 0.171], ["Si", 0.0, 0.75, 0.171], ["Si", 0.25, 0.5, 0.171], ["Si", 0.5, 0.25, 0.171], ["Si", 0.75, 0.0, 0.171], ["Si", 0.5, 0.75, 0.171], ["Si", 0.75, 0.5, 0.171], ["Si", 0.125, 0.125, 0.1282], ["Si", 0.375, 0.375, 0.1282], ["Si", 0.125, 0.625, 0.1282], ["Si", 0.375, 0.875, 0.1282], ["Si", 0.625, 0.125, 0.1282], ["Si", 0.875, 0.375, 0.1282], ["Si", 0.625, 0.625, 0.1282], ["Si", 0.875, 0.875, 0.1282], ["Si", 0.998, 0.0021, 0.088], ["Si", 0.252, 0.2471, 0.0867], ["Si", 0.9949, 0.5039, 0.0851], ["Si", 0.2508, 0.7475, 0.084], ["Si", 0.4959, 0.008, 0.0852], ["Si", 0.7463, 0.254, 0.0831], ["Si", 0.5017, 0.502, 0.0808], ["Si", 0.744, 0.7542, 0.0856], ["Si", 0.1279, 0.3759, 0.0468], ["Si", 0.3661, 0.1234, 0.0399], ["Si", 0.1175, 0.8771, 0.0459], ["Si", 0.376, 0.6325, 0.036], ["Si", 0.6267, 0.374, 0.0344], ["Si", 0.8792, 0.1256, 0.0441], ["Si", 0.6189, 0.8835, 0.0431], ["Si", 0.8635, 0.6269, 0.0426], ["Si", 0.0336, 0.2256, 0.0053], ["Si", 0.2305, 0.9937, 0.9985], ["Si", 0.9732, 0.7741, 0.0048], ["Si", 0.2629, 0.4752, 0.0007], ["Si", 0.4673, 0.2671, 0.9952], ["Si", 0.7735, 0.9817, 0.0031], ["Si", 0.4658, 0.8047, 0.997], ["Si", 0.7491, 0.5142, 0.9923], ["Sc", 0.2935, 0.9014, 0.5817], ["O", 0.0121, 0.5488, 0.8719], ["Ge", 0.5156, 0.2032, 0.8945], ["O", 0.6669, 0.0741, 0.636], ["Sc", 0.2828, 0.049, 0.8305], ["O", 0.9347, 0.3669, 0.5629], ["O", 0.904, 0.19, 0.4848], ["O", 0.696, 0.2904, 0.4833], ["O", 0.2715, 0.7349, 0.5546], ["Sc", 0.3491, 0.4031, 0.8299], ["O", 0.1209, 0.4204, 0.7091], ["O", 0.1965, 0.6893, 0.7141], ["O", 0.8648, 0.47, 0.9644], ["O", 0.679, 0.0737, 0.5457], ["O", 0.229, 0.9397, 0.698], ["O", 0.8117, 0.6466, 0.6014], ["O", 0.8941, 0.091, 0.8022], ["O", 0.454, 0.5089, 0.5596], ["O", 0.5685, 0.2125, 0.7008], ["O", 0.1778, 0.0297, 0.6149], ["O", 0.4628, 0.4959, 0.4774], ["Ge", 0.1154, 0.9772, 0.7378], ["Sc", 0.7828, 0.4586, 0.5906], ["Ge", 0.8574, 0.739, 0.6437], ["O", 0.5063, 0.6912, 0.7359], ["Ge", 0.4399, 0.549, 0.7504], ["O", 0.5465, 0.9295, 0.7018], ["Sc", 0.7794, 0.7004, 0.537], ["O", 0.9107, 0.0502, 0.8946], ["O", 0.5106, 0.7218, 0.8709], ["O", 0.679, 0.9191, 0.8832], ["O", 0.727, 0.0502, 0.9603], ["O", 0.2902, 0.2285, 0.8033], ["O", 0.6938, 0.2921, 0.7937], ["O", 0.1017, 0.3259, 0.8882], ["O", 0.3253, 0.8646, 0.8519], ["O", 0.8706, 0.8744, 0.9872], ["O", 0.5195, 0.4764, 0.7925], ["O", 0.4511, 0.996, 0.56], ["O", 0.8151, 0.6971, 0.8949], ["O", 0.7034, 0.8293, 0.7656], ["O", 0.4651, 0.2496, 0.5408], ["O", 0.307, 0.5796, 0.8431], ["O", 0.8302, 0.8884, 0.6265], ["O", 0.0146, 0.8711, 0.7131], ["Sc", 0.5165, 0.908, 0.8535], ["Ge", 0.5551, 0.8551, 0.751], ["O", 0.8712, 0.3927, 0.4381], ["O", 0.2133, 0.7926, 0.6281], ["Ge", 0.0372, 0.4031, 0.846], ["O", 0.3684, 0.3769, 0.9853], ["O", 0.6327, 0.6238, 0.4417], ["Ge", 0.8738, 0.4374, 0.7209], ["O", 0.6429, 0.481, 0.633], ["Sc", 0.823, 0.2003, 0.5388], ["Sc", 0.1317, 0.5635, 0.7494], ["Sc", 0.1176, 0.6694, 0.5868], ["O", 0.8256, 0.7324, 0.4746], ["Ge", 0.1434, 0.805, 0.9286], ["O", 0.9368, 0.7685, 0.8148], ["O", 0.7596, 0.5739, 0.8045], ["Sc", 0.9974, 0.9746, 0.8382], ["O", 0.9126, 0.3028, 0.7485], ["Ge", 0.093, 0.3909, 0.5649], ["O", 0.1697, 0.5134, 0.5412], ["O", 0.7702, 0.6993, 0.688], ["O", 0.6866, 0.3022, 0.5732], ["O", 0.7131, 0.5286, 0.5381], ["Ge", 0.6794, 0.4505, 0.7858], ["Ge", 0.4534, 0.3168, 0.6849], ["Sc", 0.6127, 0.6049, 0.6796], ["Sc", 0.3211, 0.5935, 0.5174], ["O", 0.9908, 0.2649, 0.9572], ["O", 0.6333, 0.8146, 0.5294], ["Ge", 0.9425, 0.6982, 0.8653], ["O", 0.0036, 0.9158, 0.4681], ["O", 0.2068, 0.0198, 0.5372], ["Sc", 0.8311, 0.7061, 0.7673], ["Ge", 0.347, 0.7116, 0.8702], ["O", 0.1395, 0.1271, 0.9863], ["Ge", 0.4885, 0.5029, 0.6125], ["O", 0.1192, 0.4181, 0.7995], ["O", 0.2713, 0.7133, 0.9192], ["O", 0.0535, 0.814, 0.8812], ["O", 0.318, 0.2578, 0.7049], ["O", 0.2994, 0.2533, 0.4698], ["O", 0.6533, 0.5876, 0.9629], ["Ge", 0.579, 0.961, 0.5263], ["Sc", 0.6459, 0.7118, 0.9182], ["O", 0.0269, 0.5671, 0.4636], ["Sc", 0.0703, 0.1315, 0.9202], ["O", 0.1198, 0.1348, 0.726], ["O", 0.4396, 0.0769, 0.8694], ["Ge", 0.5501, 0.0681, 0.6745], ["O", 0.141, 0.963, 0.7912], ["O", 0.5347, 0.8089, 0.9524], ["O", 0.4194, 0.0957, 0.6436], ["O", 0.9469, 0.0979, 0.5744], ["O", 0.0158, 0.7084, 0.6483], ["O", 0.1696, 0.2501, 0.5568], ["Sc", 0.233, 0.1176, 0.6678], ["Ge", 0.7507, 0.0463, 0.9062], ["Sc", 0.0265, 0.7382, 0.4846], ["O", 0.1727, 0.5004, 0.9615], ["O", 0.9867, 0.719, 0.5455], ["O", 0.7151, 0.471, 0.729], ["O", 0.4365, 0.3523, 0.6309], ["O", 0.3015, 0.4858, 0.7632], ["O", 0.9459, 0.5696, 0.7413], ["Ge", 0.1059, 0.1023, 0.5719], ["O", 0.1057, 0.4751, 0.6153], ["Ge", 0.0649, 0.3826, 0.6595], ["O", 0.1347, 0.0704, 0.8642], ["Sc", 0.1952, 0.2839, 0.7539], ["O", 0.1656, 0.9572, 0.9455], ["Ge", 0.8489, 0.2403, 0.7962], ["Sc", 0.0212, 0.445, 0.9371], ["Sc", 0.5577, 0.1688, 0.5861], ["O", 0.3752, 0.8687, 0.4406], ["O", 0.5062, 0.0257, 0.4791], ["O", 0.6746, 0.1777, 0.8859], ["O", 0.4684, 0.6363, 0.6416], ["Sc", 0.5821, 0.3946, 0.5202], ["O", 0.4879, 0.4655, 0.7055], ["O", 0.8936, 0.3387, 0.8371], ["O", 0.4772, 0.9282, 0.7903], ["Sc", 0.3443, 0.143, 0.5143], ["O", 0.3443, 0.8911, 0.9898], ["O", 0.044, 0.7236, 0.9618], ["O", 0.1307, 0.1114, 0.4396], ["Ge", 0.1397, 0.797, 0.6782], ["O", 0.2297, 0.7029, 0.4713], ["O", 0.4933, 0.202, 0.9491], ["O", 0.107, 0.2392, 0.6439], ["O", 0.4585, 0.3346, 0.8708], ["Ge", 0.8448, 0.0444, 0.6423], ["O", 0.903, 0.4143, 0.6666]]}, "definitions": "The barrier for holes is the channel's valence edge less the insulator's, and that for electrons is the insulator's conduction edge less the channel's. By our own rule, the glass's valence edge passes over one filled level for every 20 anions, which in oxides usually puts it 0.2 to 0.7 eV under the highest, and with nitrogen can put it further. Its conduction edge passes over up to as many empty levels that are spread over fewer than ten atoms.", "run_times": ["r²SCAN and HSE06 on the channel's crystal in our DFT code (8 atoms): 26 s on 16 vCPUs (Intel Xeon).", "melt, quench and vibrations of the glass with PET-MAD, 6 runs (110 atoms): 2,510 to 2,590 s each on 4 vCPUs (AMD EPYC).", "r²SCAN relaxation of the glass in our DFT code, 6 runs (110 atoms): 174 to 908 s each on 16 vCPUs (AMD EPYC, Intel Xeon).", "levels of the glass in our DFT code, once with HSE06 and twice with dielectric-dependent PBE0, 6 runs (110 atoms): 329 to 1,428 s each on 16 vCPUs (AMD EPYC).", "melt and quench of the insulator on the channel with PET-MAD, 10 runs (225 atoms): 663 to 1,598 s each on 16 vCPUs (AMD EPYC, Intel Xeon).", "r²SCAN relaxation of the stack in our DFT code, 10 runs (225 atoms): 135 to 292 s each on 16 vCPUs (AMD EPYC, Intel Xeon)."]}